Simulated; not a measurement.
{"series": "A free film of tetragonal (P4₂/nmc) Hf0.5Zr0.5O2 with (001) faces, at its crystal's own lattice, bare", "what_changes": "the thickness", "about": "These values are gathered from the members' own records, and the series may have further members that aren't given here. A pair of members is compared in the methods that have both. The methods disagree on it if two put it in opposite orders, each by more than any stated margin, and it's otherwise too close to tell if one is within that margin. Signs are counted likewise. A percentage is null where the mean size is within the margin. Agreement between methods doesn't show that they're right.", "quantities": [{"quantity": "the mean surface energy of its two faces, in J/m²", "methods_and_checks": ["Single points, in VASP unless another code is named, on r²SCAN+rVV10 structures that the learned potential PET-MAD searched, at 0 K with static nuclei. One-shot HSE06 is HSE06's energy and levels on r²SCAN+rVV10's orbitals, without self-consistency. r²SCAN+rVV10's bare surface energies, as means over Wulff shapes, against 17 measured on oxides, nearly all by calorimetry on powders: 28% off on average (our mark is 25%), and 7 are too large in size; the changes between them are 79% off (mark 50%), and 37 of 49 go the right way. This missed our marks. The measurements disagree too: monoclinic ZrO2 has 3.45 J/m² by its heat of solution (Radha et al., 2009), and 1.93 by that of adsorbing water (Drazin and Castro, 2015). r²SCAN+rVV10's shifts of the outer atoms, against 18 from diffraction on TiO2, Al2O3, MgO and ZnO: 64% off on average (our mark is 40%), and 12 are too large in size; 16 of 18 have the right sign. This missed our marks. A search with twice the effort, from another seed, found a lower form, by over 0.02 J/m², in 0 of 40 bare films that keep their phase. The largest gain was 0.00 J/m², or 0% of their mean surface energy. The records give the forms so found, but a film with no such start may have missed as much."], "members": [{"member": "2 layers", "note": "It keeps its phase only while its symmetry is held.", "r²SCAN+rVV10": 1.565, "r²SCAN": 1.318, "PBEsol": 1.279, "LDA": 1.568, "one-shot HSE06": 1.179, "HSE06": 1.181}, {"member": "3 layers", "r²SCAN+rVV10": 1.65, "r²SCAN": 1.387, "PBEsol": 1.349, "LDA": 1.646, "one-shot HSE06": 1.254, "HSE06": 1.255}, {"member": "4 layers", "note": "A film that we count as having left this phase is 0.06 J/m² lower in r²SCAN+rVV10.", "r²SCAN+rVV10": 1.682, "r²SCAN": 1.411, "PBEsol": 1.379, "LDA": 1.685, "one-shot HSE06": 1.281, "HSE06": 1.282}, {"member": "5 layers", "note": "A film that we count as having left this phase is 0.07 J/m² lower in r²SCAN+rVV10.", "r²SCAN+rVV10": 1.693, "r²SCAN": 1.419, "PBEsol": 1.387, "LDA": 1.695, "one-shot HSE06": 1.291, "HSE06": 1.292}, {"member": "6 layers", "note": "A film that we count as having left this phase is 0.13 J/m² lower in r²SCAN+rVV10. Any faces with which it leaves its phase are passed over, so its faces needn't be those that it has at other thicknesses.", "r²SCAN+rVV10": 1.702, "r²SCAN": 1.427, "PBEsol": 1.395, "LDA": 1.704, "one-shot HSE06": 1.298, "HSE06": 1.298}, {"member": "7 layers", "r²SCAN+rVV10": 1.702, "r²SCAN": 1.426, "PBEsol": 1.393, "LDA": 1.7, "one-shot HSE06": 1.297, "HSE06": 1.298, "PBEsol in Quantum ESPRESSO": 1.39}, {"member": "8 layers", "r²SCAN+rVV10": 1.705, "r²SCAN": 1.427, "PBEsol": 1.397, "LDA": 1.709, "one-shot HSE06": 1.299, "HSE06": 1.3}, {"member": "12 layers", "r²SCAN+rVV10": 1.704, "r²SCAN": 1.429, "PBEsol": 1.394, "LDA": 1.698, "one-shot HSE06": 1.299}], "agreement": {"margin": 0.02, "all methods": {"on_each_member's_sign": {"agree": 8, "disagree": 0}, "on_each_pair's_order": {"agree": 13, "disagree": 0, "too_close_to_tell": 15}}, "r²SCAN against r²SCAN+rVV10": {"on_each_member's_sign": {"agree": 8, "disagree": 0}, "on_each_pair's_order": {"agree": 13, "disagree": 0, "too_close_to_tell": 15}, "mean_difference": -0.27, "mean_absolute_difference_as_percent_of_the_mean_size": 16.1, "mean_absolute_difference_in_changes_between_members_as_percent_of_their_mean_size": 22.4}, "PBEsol against r²SCAN+rVV10": {"on_each_member's_sign": {"agree": 8, "disagree": 0}, "on_each_pair's_order": {"agree": 13, "disagree": 0, "too_close_to_tell": 15}, "mean_difference": -0.304, "mean_absolute_difference_as_percent_of_the_mean_size": 18.1, "mean_absolute_difference_in_changes_between_members_as_percent_of_their_mean_size": 17.0}, "LDA against r²SCAN+rVV10": {"on_each_member's_sign": {"agree": 8, "disagree": 0}, "on_each_pair's_order": {"agree": 14, "disagree": 0, "too_close_to_tell": 14}, "mean_difference": 0.00025, "mean_absolute_difference_as_percent_of_the_mean_size": 0.2, "mean_absolute_difference_in_changes_between_members_as_percent_of_their_mean_size": 9.1}, "one-shot HSE06 against r²SCAN+rVV10": {"on_each_member's_sign": {"agree": 8, "disagree": 0}, "on_each_pair's_order": {"agree": 13, "disagree": 0, "too_close_to_tell": 15}, "mean_difference": -0.401, "mean_absolute_difference_as_percent_of_the_mean_size": 23.9, "mean_absolute_difference_in_changes_between_members_as_percent_of_their_mean_size": 15.1}, "HSE06 against r²SCAN+rVV10": {"on_each_member's_sign": {"agree": 7, "disagree": 0}, "on_each_pair's_order": {"agree": 11, "disagree": 0, "too_close_to_tell": 10}, "mean_difference": -0.399, "mean_absolute_difference_as_percent_of_the_mean_size": 23.9, "mean_absolute_difference_in_changes_between_members_as_percent_of_their_mean_size": 15.6}}}, {"quantity": "the film's energy over the compound's usual crystal, in meV per cation", "methods_and_checks": ["Single points, in VASP unless another code is named, on r²SCAN+rVV10 structures that the learned potential PET-MAD searched, at 0 K with static nuclei. One-shot HSE06 is HSE06's energy and levels on r²SCAN+rVV10's orbitals, without self-consistency. r²SCAN+rVV10's bare surface energies, as means over Wulff shapes, against 17 measured on oxides, nearly all by calorimetry on powders: 28% off on average (our mark is 25%), and 7 are too large in size; the changes between them are 79% off (mark 50%), and 37 of 49 go the right way. This missed our marks. The measurements disagree too: monoclinic ZrO2 has 3.45 J/m² by its heat of solution (Radha et al., 2009), and 1.93 by that of adsorbing water (Drazin and Castro, 2015). r²SCAN+rVV10's shifts of the outer atoms, against 18 from diffraction on TiO2, Al2O3, MgO and ZnO: 64% off on average (our mark is 40%), and 12 are too large in size; 16 of 18 have the right sign. This missed our marks. A search with twice the effort, from another seed, found a lower form, by over 0.02 J/m², in 0 of 40 bare films that keep their phase. The largest gain was 0.00 J/m², or 0% of their mean surface energy. The records give the forms so found, but a film with no such start may have missed as much."], "members": [{"member": "2 layers", "note": "It keeps its phase only while its symmetry is held.", "r²SCAN+rVV10": 1346.8, "r²SCAN": 1168.2, "PBEsol": 1130.2, "LDA": 1338.5, "one-shot HSE06": 1069.0, "HSE06": 1069.0}, {"member": "3 layers", "r²SCAN+rVV10": 974.6, "r²SCAN": 853.4, "PBEsol": 826.3, "LDA": 962.5, "one-shot HSE06": 794.3, "HSE06": 793.5}, {"member": "4 layers", "note": "A film that we count as having left this phase is 0.06 J/m² lower in r²SCAN+rVV10.", "r²SCAN+rVV10": 767.4, "r²SCAN": 678.2, "PBEsol": 658.1, "LDA": 758.4, "one-shot HSE06": 638.0, "HSE06": 637.2}, {"member": "5 layers", "note": "A film that we count as having left this phase is 0.07 J/m² lower in r²SCAN+rVV10.", "r²SCAN+rVV10": 636.4, "r²SCAN": 567.9, "PBEsol": 550.4, "LDA": 626.8, "one-shot HSE06": 538.5, "HSE06": 537.6}, {"member": "6 layers", "note": "A film that we count as having left this phase is 0.13 J/m² lower in r²SCAN+rVV10. Any faces with which it leaves its phase are passed over, so its faces needn't be those that it has at other thicknesses.", "r²SCAN+rVV10": 548.5, "r²SCAN": 494.1, "PBEsol": 478.6, "LDA": 538.8, "one-shot HSE06": 471.6, "HSE06": 470.5}, {"member": "7 layers", "r²SCAN+rVV10": 483.5, "r²SCAN": 439.7, "PBEsol": 425.0, "LDA": 473.0, "one-shot HSE06": 421.9, "HSE06": 420.9}, {"member": "8 layers", "r²SCAN+rVV10": 435.5, "r²SCAN": 399.1, "PBEsol": 386.1, "LDA": 426.4, "one-shot HSE06": 385.3, "HSE06": 384.3}, {"member": "12 layers", "r²SCAN+rVV10": 321.8, "r²SCAN": 304.2, "PBEsol": 292.6, "LDA": 310.9, "one-shot HSE06": 298.7}], "agreement": {"margin": 3.0, "all methods": {"on_each_member's_sign": {"agree": 8, "disagree": 0}, "on_each_pair's_order": {"agree": 28, "disagree": 0}}, "r²SCAN against r²SCAN+rVV10": {"on_each_member's_sign": {"agree": 8, "disagree": 0}, "on_each_pair's_order": {"agree": 28, "disagree": 0}, "mean_difference": -76.2, "mean_absolute_difference_as_percent_of_the_mean_size": 11.1, "mean_absolute_difference_in_changes_between_members_as_percent_of_their_mean_size": 15.7}, "PBEsol against r²SCAN+rVV10": {"on_each_member's_sign": {"agree": 8, "disagree": 0}, "on_each_pair's_order": {"agree": 28, "disagree": 0}, "mean_difference": -95.9, "mean_absolute_difference_as_percent_of_the_mean_size": 13.9, "mean_absolute_difference_in_changes_between_members_as_percent_of_their_mean_size": 18.3}, "LDA against r²SCAN+rVV10": {"on_each_member's_sign": {"agree": 8, "disagree": 0}, "on_each_pair's_order": {"agree": 28, "disagree": 0}, "mean_difference": -9.9, "mean_absolute_difference_as_percent_of_the_mean_size": 1.4, "mean_absolute_difference_in_changes_between_members_as_percent_of_their_mean_size": 0.4}, "one-shot HSE06 against r²SCAN+rVV10": {"on_each_member's_sign": {"agree": 8, "disagree": 0}, "on_each_pair's_order": {"agree": 28, "disagree": 0}, "mean_difference": -112.0, "mean_absolute_difference_as_percent_of_the_mean_size": 16.3, "mean_absolute_difference_in_changes_between_members_as_percent_of_their_mean_size": 24.6}, "HSE06 against r²SCAN+rVV10": {"on_each_member's_sign": {"agree": 7, "disagree": 0}, "on_each_pair's_order": {"agree": 21, "disagree": 0}, "mean_difference": -126.0, "mean_absolute_difference_as_percent_of_the_mean_size": 16.9, "mean_absolute_difference_in_changes_between_members_as_percent_of_their_mean_size": 24.6}}}, {"quantity": "the film's gap, in eV", "methods_and_checks": ["Single points, in VASP unless another code is named, on r²SCAN+rVV10 structures that the learned potential PET-MAD searched, at 0 K with static nuclei. One-shot HSE06 is HSE06's energy and levels on r²SCAN+rVV10's orbitals, without self-consistency. The crystals' ionisation energies in HSE06, one-shot or self-consistent, against 9 from photoemission on oxides and GaN: 7% off on average (our mark is 10%), and 3 are too large in size; the changes between them are 71% off (mark 50%), and 24 of 27 go the right way. This missed our marks. A search with twice the effort, from another seed, found a lower form, by over 0.02 J/m², in 0 of 40 bare films that keep their phase. The largest gain was 0.00 J/m², or 0% of their mean surface energy. The records give the forms so found, but a film with no such start may have missed as much. One-shot gaps are wider than self-consistent ones by 10% in TiO2, 32% in CeO2, and within 5% of them in our other compounds that had both."], "members": [{"member": "2 layers", "note": "It keeps its phase only while its symmetry is held.", "r²SCAN+rVV10": 4.32, "one-shot HSE06": 5.55, "HSE06": 5.44}, {"member": "3 layers", "r²SCAN+rVV10": 4.14, "one-shot HSE06": 5.38, "HSE06": 5.26}, {"member": "4 layers", "note": "A film that we count as having left this phase is 0.06 J/m² lower in r²SCAN+rVV10.", "r²SCAN+rVV10": 4.11, "one-shot HSE06": 5.34, "HSE06": 5.23}, {"member": "5 layers", "note": "A film that we count as having left this phase is 0.07 J/m² lower in r²SCAN+rVV10.", "r²SCAN+rVV10": 4.07, "one-shot HSE06": 5.31, "HSE06": 5.19}, {"member": "6 layers", "note": "A film that we count as having left this phase is 0.13 J/m² lower in r²SCAN+rVV10. Any faces with which it leaves its phase are passed over, so its faces needn't be those that it has at other thicknesses.", "r²SCAN+rVV10": 4.07, "one-shot HSE06": 5.31, "HSE06": 5.19}, {"member": "7 layers", "r²SCAN+rVV10": 4.06, "one-shot HSE06": 5.3, "HSE06": 5.18}, {"member": "8 layers", "r²SCAN+rVV10": 4.07, "one-shot HSE06": 5.31, "HSE06": 5.19}, {"member": "12 layers", "r²SCAN+rVV10": 4.06, "one-shot HSE06": 5.3}], "agreement": {"margin": 0.05, "all methods": {"on_each_member's_sign": {"agree": 8, "disagree": 0}, "on_each_pair's_order": {"agree": 12, "disagree": 0, "too_close_to_tell": 16}}, "one-shot HSE06 against r²SCAN+rVV10": {"on_each_member's_sign": {"agree": 8, "disagree": 0}, "on_each_pair's_order": {"agree": 12, "disagree": 0, "too_close_to_tell": 16}, "mean_difference": 1.24, "mean_absolute_difference_as_percent_of_the_mean_size": 30.1, "mean_absolute_difference_in_changes_between_members_as_percent_of_their_mean_size": 5.1}, "HSE06 against r²SCAN+rVV10": {"on_each_member's_sign": {"agree": 7, "disagree": 0}, "on_each_pair's_order": {"agree": 10, "disagree": 0, "too_close_to_tell": 11}, "mean_difference": 1.12, "mean_absolute_difference_as_percent_of_the_mean_size": 27.2, "mean_absolute_difference_in_changes_between_members_as_percent_of_their_mean_size": 0.0}}}, {"quantity": "the crystal's ionisation energy through the film's faces, as their mean, in eV", "methods_and_checks": ["Single points, in VASP unless another code is named, on r²SCAN+rVV10 structures that the learned potential PET-MAD searched, at 0 K with static nuclei. One-shot HSE06 is HSE06's energy and levels on r²SCAN+rVV10's orbitals, without self-consistency. The crystals' ionisation energies in HSE06, one-shot or self-consistent, against 9 from photoemission on oxides and GaN: 7% off on average (our mark is 10%), and 3 are too large in size; the changes between them are 71% off (mark 50%), and 24 of 27 go the right way. This missed our marks. A search with twice the effort, from another seed, found a lower form, by over 0.02 J/m², in 0 of 40 bare films that keep their phase. The largest gain was 0.00 J/m², or 0% of their mean surface energy. The records give the forms so found, but a film with no such start may have missed as much. One-shot gaps are wider than self-consistent ones by 10% in TiO2, 32% in CeO2, and within 5% of them in our other compounds that had both."], "members": [{"member": "2 layers", "note": "It keeps its phase only while its symmetry is held.", "r²SCAN+rVV10": 7.48, "one-shot HSE06": 8.21, "HSE06": 8.2}, {"member": "3 layers", "r²SCAN+rVV10": 7.99, "one-shot HSE06": 8.7, "HSE06": 8.71}, {"member": "4 layers", "note": "A film that we count as having left this phase is 0.06 J/m² lower in r²SCAN+rVV10.", "r²SCAN+rVV10": 8.08, "one-shot HSE06": 8.8, "HSE06": 8.81}, {"member": "5 layers", "note": "A film that we count as having left this phase is 0.07 J/m² lower in r²SCAN+rVV10.", "r²SCAN+rVV10": 8.19, "one-shot HSE06": 8.9, "HSE06": 8.92}, {"member": "6 layers", "note": "A film that we count as having left this phase is 0.13 J/m² lower in r²SCAN+rVV10. Any faces with which it leaves its phase are passed over, so its faces needn't be those that it has at other thicknesses.", "r²SCAN+rVV10": 8.22, "one-shot HSE06": 8.93, "HSE06": 8.94}, {"member": "7 layers", "r²SCAN+rVV10": 8.24, "one-shot HSE06": 8.96, "HSE06": 8.97}, {"member": "8 layers", "r²SCAN+rVV10": 8.25, "one-shot HSE06": 8.97, "HSE06": 8.98}, {"member": "12 layers", "r²SCAN+rVV10": 8.3, "one-shot HSE06": 9.01}], "agreement": {"margin": 0.05, "all methods": {"on_each_member's_sign": {"agree": 8, "disagree": 0}, "on_each_pair's_order": {"agree": 21, "disagree": 0, "too_close_to_tell": 7}}, "one-shot HSE06 against r²SCAN+rVV10": {"on_each_member's_sign": {"agree": 8, "disagree": 0}, "on_each_pair's_order": {"agree": 21, "disagree": 0, "too_close_to_tell": 7}, "mean_difference": 0.716, "mean_absolute_difference_as_percent_of_the_mean_size": 8.8, "mean_absolute_difference_in_changes_between_members_as_percent_of_their_mean_size": 3.0}, "HSE06 against r²SCAN+rVV10": {"on_each_member's_sign": {"agree": 7, "disagree": 0}, "on_each_pair's_order": {"agree": 16, "disagree": 0, "too_close_to_tell": 5}, "mean_difference": 0.726, "mean_absolute_difference_as_percent_of_the_mean_size": 9.0, "mean_absolute_difference_in_changes_between_members_as_percent_of_their_mean_size": 2.0}}}, {"quantity": "the mean surface stress, in N/m", "methods_and_checks": ["Single points, in VASP unless another code is named, on r²SCAN+rVV10 structures that the learned potential PET-MAD searched, at 0 K with static nuclei. One-shot HSE06 is HSE06's energy and levels on r²SCAN+rVV10's orbitals, without self-consistency. It hasn't been checked against measurements. A search with twice the effort, from another seed, found a lower form, by over 0.02 J/m², in 0 of 40 bare films that keep their phase. The largest gain was 0.00 J/m², or 0% of their mean surface energy. The records give the forms so found, but a film with no such start may have missed as much."], "members": [{"member": "2 layers", "note": "It keeps its phase only while its symmetry is held.", "r²SCAN+rVV10": 1.71}, {"member": "3 layers", "r²SCAN+rVV10": 1.91}, {"member": "4 layers", "note": "A film that we count as having left this phase is 0.06 J/m² lower in r²SCAN+rVV10.", "r²SCAN+rVV10": 2.02}, {"member": "5 layers", "note": "A film that we count as having left this phase is 0.07 J/m² lower in r²SCAN+rVV10.", "r²SCAN+rVV10": 2.08}, {"member": "6 layers", "note": "A film that we count as having left this phase is 0.13 J/m² lower in r²SCAN+rVV10. Any faces with which it leaves its phase are passed over, so its faces needn't be those that it has at other thicknesses.", "r²SCAN+rVV10": 2.09}, {"member": "7 layers", "r²SCAN+rVV10": 2.04}, {"member": "8 layers", "r²SCAN+rVV10": 2.15}, {"member": "12 layers", "r²SCAN+rVV10": 2.06}]}]}